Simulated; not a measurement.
{"material": "amorphous Ta₀.₆Ge₀.₄O₂.₃ on 4H-SiC", "family": "amorphous insulators on GaN and silicon carbide", "design": {"channel": "4H-SiC", "host": "Ta", "guest": "Ge", "share": 0.4, "nitrogen": 0}, "what": "one cell of amorphous Ta₀.₆Ge₀.₄O₂.₃", "formula": "Ta18Ge12O69", "method": "Quenched from the melt with the learned potential PET-MAD, which also gave the vibrations, and relaxed with its cell in r²SCAN (our DFT code). The gap with vibrations is from one snapshot, so its difference from the gap at rest is noisy. A gap is at Γ. It passes over one filled level for every 20 anions, and up to as many empty ones that are spread over fewer than ten atoms. The optical permittivity is from r²SCAN in VASP.", "check_against_measurements": {"summary": "Barriers for holes were compared with 18 photoemission values from three groups, mostly of simple oxides on GaN. A change of insulator within one group's values was 0.63 eV off, against 1.03 eV for predicting no change, but among the metal oxides alone it was hardly better than predicting no change. Barriers for electrons failed the same check (1.6 eV off, no better than no change), and oxynitrides, the interface's own dipole and the other properties are unchecked.", "properties": {"barrier for holes": {"bar": "missed, with an error in a change of 0.63 eV, where 0.5 was allowed and predicting no change gives 1.03", "least_change_taken_as_resolved": "0.65 eV"}}, "failed": {"barrier for electrons": "an error in a change of 1.63 eV, against a bar of 0.50 and 1.60 for predicting no change"}}, "known_limit": "Against 12 measured cases on GaN and SiC, ten of this method's conduction edges were within about 0.8 eV, as often high as low. MgO's was about 3 eV too low, and that of an oxide of Al and Ti 1.5 eV too high. So a change in the barrier for electrons between insulators was no better than predicting none.", "caveats": ["By our own rule, a cell is partly crystallised if its cations' strongest Bragg peak is over half a perfect crystal's. Glassy ones have 0.15 to 0.4 of it, and some lie between.", "The hybrid's gaps of these glasses can miss those of real films by about 2 eV either way. Silica's is 9.9 eV against a measured 8.9 (Afanas'ev and Stesmans, 2000), and MgO's barriers on GaN are 2.3 eV for holes and 0.1 for electrons, against a measured 1.2 and 2.8 (Supardan and colleagues, 2019)."], "quench_ps": 14.1, "partly_crystallised": false, "density_g_cm3": 5.626, "optical_permittivity_zz": 3.337, "gap_ev": {"r2scan": 3.804, "hse06": 4.89, "dielectric_dependent_pbe0": 6.137, "dielectric_dependent_pbe0_with_vibrations": 6.157}, "cations": {"Ge": {"anions_around": 4.083, "median_bond_angstrom": 1.753}, "Ta": {"anions_around": 5.389, "median_bond_angstrom": 1.936}}, "largest_force_left_ev_angstrom": 0.049, "structure_from_learned_potential": {"lattice_angstrom": [[11.62, 0.0, 0.0], [0.0, 11.62, 0.0], [0.0, 0.0, 11.62]], "sites_fractional": [["O", 0.1896, 0.1259, 0.6607], ["O", 0.2132, 0.5443, 0.171], ["O", 0.406, 0.9889, 0.7615], ["Ge", 0.9646, 0.5429, 0.8247], ["Ge", 0.8377, 0.4512, 0.1783], ["O", 0.7715, 0.4001, 0.3016], ["Ta", 0.773, 0.3762, 0.4641], ["Ge", 0.872, 0.0112, 0.3158], ["O", 0.6339, 0.6181, 0.6582], ["O", 0.223, 0.1143, 0.8995], ["Ta", 0.6105, 0.7618, 0.3617], ["O", 0.6518, 0.8321, 0.2177], ["O", 0.6791, 0.0275, 0.0458], ["Ge", 0.3049, 0.6553, 0.1155], ["O", 0.5345, 0.3961, 0.9683], ["O", 0.0965, 0.2413, 0.0585], ["O", 0.9405, 0.1451, 0.3021], ["O", 0.9064, 0.1102, 0.0001], ["O", 0.403, 0.7268, 0.8176], ["O", 0.3169, 0.7754, 0.2114], ["Ta", 0.2419, 0.9225, 0.2148], ["Ta", 0.249, 0.6319, 0.7971], ["O", 0.5418, 0.4239, 0.1871], ["O", 0.8309, 0.9701, 0.8336], ["O", 0.9428, 0.4296, 0.9151], ["O", 0.029, 0.2319, 0.8251], ["O", 0.4129, 0.4803, 0.5441], ["O", 0.253, 0.3268, 0.7883], ["Ta", 0.7654, 0.0905, 0.9192], ["O", 0.3408, 0.9992, 0.5383], ["Ta", 0.7873, 0.6487, 0.6059], ["O", 0.7849, 0.8102, 0.0199], ["Ge", 0.5283, 0.4902, 0.3185], ["O", 0.906, 0.7703, 0.6069], ["Ge", 0.4097, 0.875, 0.8621], ["Ta", 0.4327, 0.8591, 0.5298], ["Ta", 0.5086, 0.111, 0.7196], ["O", 0.9449, 0.9072, 0.3959], ["O", 0.9609, 0.5351, 0.2326], ["Ta", 0.1107, 0.5009, 0.283], ["O", 0.0218, 0.8795, 0.9247], ["O", 0.4842, 0.6941, 0.4622], ["Ta", 0.1836, 0.0369, 0.5247], ["Ta", 0.8735, 0.8179, 0.8889], ["Ge", 0.7128, 0.0706, 0.5091], ["Ta", 0.333, 0.608, 0.4818], ["O", 0.1088, 0.5503, 0.7896], ["O", 0.73, 0.0142, 0.3685], ["O", 0.0718, 0.9396, 0.5841], ["O", 0.5928, 0.4145, 0.4334], ["O", 0.3061, 0.9027, 0.9704], ["O", 0.9376, 0.3362, 0.4648], ["O", 0.511, 0.8946, 0.3926], ["O", 0.1059, 0.3421, 0.2978], ["O", 0.3855, 0.5361, 0.3352], ["O", 0.3265, 0.5178, 0.8896], ["Ta", 0.2376, 0.1778, 0.0444], ["Ge", 0.9287, 0.9033, 0.5459], ["O", 0.6124, 0.6148, 0.2934], ["O", 0.7893, 0.2519, 0.8969], ["Ta", 0.9408, 0.271, 0.9651], ["O", 0.4956, 0.2426, 0.6102], ["O", 0.8358, 0.0169, 0.5836], ["O", 0.8092, 0.5419, 0.4888], ["O", 0.2966, 0.774, 0.5021], ["O", 0.4932, 0.4311, 0.7553], ["O", 0.8959, 0.3317, 0.1142], ["O", 0.5587, 0.8579, 0.8868], ["O", 0.1862, 0.7842, 0.8082], ["O", 0.8747, 0.5543, 0.7055], ["O", 0.5855, 0.0363, 0.5792], ["O", 0.7209, 0.7588, 0.4732], ["O", 0.4452, 0.2132, 0.8276], ["O", 0.2123, 0.691, 0.0004], ["O", 0.1745, 0.5701, 0.4122], ["O", 0.2783, 0.6084, 0.6431], ["O", 0.7016, 0.3893, 0.6163], ["Ge", 0.1686, 0.2045, 0.7853], ["Ta", 0.5902, 0.7198, 0.7904], ["O", 0.7361, 0.2158, 0.479], ["O", 0.2915, 0.0694, 0.1599], ["O", 0.4443, 0.616, 0.0874], ["O", 0.9357, 0.669, 0.8993], ["Ta", 0.539, 0.3955, 0.6063], ["O", 0.1295, 0.888, 0.1133], ["Ta", 0.5774, 0.5192, 0.0526], ["Ge", 0.7341, 0.9093, 0.1222], ["O", 0.3342, 0.2995, 0.0237], ["Ge", 0.0195, 0.2444, 0.3806], ["O", 0.6019, 0.6154, 0.912], ["O", 0.7399, 0.524, 0.091], ["O", 0.1905, 0.9577, 0.3596], ["O", 0.6425, 0.1018, 0.7995], ["Ge", 0.1639, 0.8339, 0.9542], ["O", 0.8649, 0.953, 0.1806], ["O", 0.52, 0.8144, 0.6543], ["O", 0.7516, 0.7594, 0.7775], ["Ta", 0.3937, 0.368, 0.8716], ["O", 0.1294, 0.1681, 0.4465]]}, "structure_after_r2scan": {"lattice_angstrom": [[11.328, -0.081, -0.203], [-0.081, 11.602, 0.084], [-0.203, 0.084, 11.756]], "sites_fractional": [["O", 0.188, 0.1203, 0.6676], ["O", 0.2119, 0.5442, 0.1692], ["O", 0.4037, 0.9806, 0.7654], ["Ge", 0.967, 0.5443, 0.8282], ["Ge", 0.8354, 0.4462, 0.1827], ["O", 0.7704, 0.3907, 0.3033], ["Ta", 0.7674, 0.3701, 0.4656], ["Ge", 0.868, 0.0135, 0.3172], ["O", 0.6337, 0.616, 0.6565], ["O", 0.2175, 0.1029, 0.9046], ["Ta", 0.6118, 0.7662, 0.3567], ["O", 0.6482, 0.8325, 0.2098], ["O", 0.669, 0.0248, 0.0363], ["Ge", 0.3075, 0.6584, 0.1227], ["O", 0.5336, 0.3915, 0.9653], ["O", 0.098, 0.2335, 0.0614], ["O", 0.9338, 0.1508, 0.31], ["O", 0.8974, 0.1078, 0.003], ["O", 0.4124, 0.7267, 0.824], ["O", 0.3251, 0.7739, 0.2205], ["Ta", 0.2565, 0.9259, 0.2254], ["Ta", 0.2541, 0.6399, 0.7919], ["O", 0.5296, 0.4285, 0.1845], ["O", 0.8272, 0.9693, 0.8359], ["O", 0.9564, 0.4271, 0.9165], ["O", 0.0166, 0.2183, 0.8286], ["O", 0.4021, 0.4846, 0.5384], ["O", 0.2368, 0.3232, 0.7942], ["Ta", 0.7564, 0.0893, 0.9127], ["O", 0.3536, 0.0143, 0.551], ["Ta", 0.7888, 0.6424, 0.6023], ["O", 0.793, 0.8114, 0.0234], ["Ge", 0.5213, 0.4933, 0.3145], ["O", 0.9144, 0.761, 0.6039], ["Ge", 0.4233, 0.8734, 0.8699], ["Ta", 0.4452, 0.8733, 0.5288], ["Ta", 0.4926, 0.1087, 0.7085], ["O", 0.9443, 0.9065, 0.3944], ["O", 0.9571, 0.5367, 0.235], ["Ta", 0.1122, 0.5066, 0.2847], ["O", 0.0307, 0.8851, 0.9275], ["O", 0.4877, 0.7005, 0.461], ["Ta", 0.1883, 0.0371, 0.5287], ["Ta", 0.8788, 0.8196, 0.893], ["Ge", 0.7092, 0.062, 0.5078], ["Ta", 0.3335, 0.6227, 0.4794], ["O", 0.1089, 0.5597, 0.7815], ["O", 0.7234, 0.0105, 0.3679], ["O", 0.0766, 0.9342, 0.5825], ["O", 0.5836, 0.4102, 0.4282], ["O", 0.3252, 0.9004, 0.9798], ["O", 0.9357, 0.3328, 0.4761], ["O", 0.507, 0.897, 0.3823], ["O", 0.1043, 0.3478, 0.3093], ["O", 0.3796, 0.5473, 0.3328], ["O", 0.329, 0.5172, 0.8811], ["Ta", 0.2412, 0.169, 0.0465], ["Ge", 0.9298, 0.8954, 0.5421], ["O", 0.6138, 0.6163, 0.2987], ["O", 0.783, 0.2527, 0.8953], ["Ta", 0.9386, 0.2686, 0.9683], ["O", 0.48, 0.2386, 0.5958], ["O", 0.8349, 0.0053, 0.5828], ["O", 0.8072, 0.5373, 0.4876], ["O", 0.3013, 0.792, 0.5013], ["O", 0.4866, 0.4222, 0.7466], ["O", 0.8928, 0.3317, 0.1133], ["O", 0.577, 0.8574, 0.8849], ["O", 0.195, 0.7914, 0.8129], ["O", 0.8714, 0.549, 0.7096], ["O", 0.5773, 0.024, 0.5707], ["O", 0.7238, 0.7628, 0.4723], ["O", 0.434, 0.2095, 0.8134], ["O", 0.2124, 0.6946, 0.0062], ["O", 0.1702, 0.5886, 0.4096], ["O", 0.2861, 0.6247, 0.6407], ["O", 0.6946, 0.3858, 0.6131], ["Ge", 0.1587, 0.1933, 0.7906], ["Ta", 0.5967, 0.717, 0.7872], ["O", 0.729, 0.2091, 0.4837], ["O", 0.3091, 0.0705, 0.1665], ["O", 0.4473, 0.6237, 0.0836], ["O", 0.9407, 0.6691, 0.9029], ["Ta", 0.5276, 0.3916, 0.5986], ["O", 0.1433, 0.8963, 0.118], ["Ta", 0.5731, 0.5176, 0.0478], ["Ge", 0.732, 0.9103, 0.116], ["O", 0.3365, 0.2915, 0.0156], ["Ge", 0.0185, 0.2481, 0.3896], ["O", 0.6056, 0.6106, 0.9086], ["O", 0.7367, 0.524, 0.0963], ["O", 0.1997, 0.9661, 0.3646], ["O", 0.6364, 0.1041, 0.7824], ["Ge", 0.1758, 0.8384, 0.9583], ["O", 0.8613, 0.9629, 0.1811], ["O", 0.5246, 0.8119, 0.6548], ["O", 0.7602, 0.7591, 0.776], ["Ta", 0.3881, 0.3652, 0.866], ["O", 0.1316, 0.17, 0.4544]]}, "run_times": ["r²SCAN and HSE06 on the channel's crystal in our DFT code (8 atoms): 8 s on 16 vCPUs (Intel Xeon).", "melt, quench and vibrations of the glass with PET-MAD, 6 runs (99 atoms): 1,919 to 2,270 s each on 4 vCPUs (AMD EPYC).", "r²SCAN relaxation of the glass in our DFT code, 6 runs (99 atoms): 188 to 647 s each on 16 vCPUs (AMD EPYC, Intel Xeon).", "levels of the glass in our DFT code, once with HSE06 and twice with dielectric-dependent PBE0, 6 runs (99 atoms): 262 to 554 s each on 16 vCPUs (AMD EPYC, Intel Xeon).", "melt and quench of the insulator on the channel with PET-MAD, 10 runs (279 atoms): 1,323 to 2,116 s each on 16 vCPUs (AMD EPYC).", "r²SCAN relaxation of the stack in our DFT code, 10 runs (375 atoms): 191 to 733 s each on 16 vCPUs (AMD EPYC, Intel Xeon)."]}